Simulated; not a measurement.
{"formula": "Sr3Mn2RuO9", "space_group": "P-3m1", "property": "band gap", "method": {"name": "HSE06, without phonons or spin–orbit coupling", "program": "dft", "known_error": "In our tests HSE06 and r²SCAN disagreed on which magnets are half-metals, as on Co₂MnSi and Co₂FeSi, and we have no test of one spin's gap against measurement."}, "notes": ["HSE06 exaggerates a metal's splitting of the spins, and can make a half-metal of one that really has no such gap, or no moments.", "The calculation keeps the crystal's symmetry, so it could miss a gap that needs orbitals or charges to order, or atoms to pair.", "Spin–orbit coupling, which is left out, can open a gap in a partly filled 4d or 5d shell.", "An atomic sphere holds only a third to three quarters of a 4d or 5d ion's spin.", "The remaining notes are on the crystal's structure and ground state.", "r²SCAN+U can choose the wrong magnetic order, or give one to a crystal that really has none."], "caution": "The crystal's structure or ground state is in some doubt; see the notes after the results.", "structure": {"cell": {"a": 5.481, "c": 6.716}, "sites": [["Sr", "1a", 0, 0, 0], ["Sr", "2d", "1/3", "2/3", 0.3273], ["Mn", "2d", "1/3", "2/3", 0.8386], ["Ru", "1b", 0, 0, 0.5], ["O", "3e", 0.5, 0, 0], ["O", "6i", 0.1668, 0.8332, 0.6668]], "relaxed_in": "r²SCAN+U (U = 1.7 eV on Mn)", "starting_structure": "a calculated one from the Alexandria database"}, "values": {"band_gap_eV": 0.0, "gap_of_one_spin_eV": 3.81, "sizes_of_the_largest_moments_within_atomic_spheres_μB": {"Mn": 3.06, "Ru": 1.5, "O": 0.13}}, "ground_state": {"method": "r²SCAN+U", "program": "dft", "energy_above_hull_meV_per_atom": 11, "band_gap_eV": 0.0, "magnetic_order": "ferrimagnetic"}, "notes_on_the_results": {"notes": ["It is a half-metal in HSE06: the minority spin has a gap of 3.81 eV, with the Fermi level about 1.4 eV above the gap's lower edge.", "In r²SCAN+U it is a half-metal too.", "The remaining notes are on the crystal's structure and ground state.", "The Mn ions lie on a symmetry axis and, by a rough count from the net moment, may have their d level partly filled, and no run started from a Jahn–Teller distortion that alternates from ion to ion. So r²SCAN+U could have missed a gap that needs such a distortion, or an order of the orbitals or charges.", "The crystal comes out as a metal with its U, which suits insulators: a U favours moments, and an order of charges or orbitals that would open a gap can be missed.", "The ground state leaves out spin–orbit coupling, which is strong on Ru, and can change or remove the moments, and with them the order and any gap."]}, "run_times": {"this_property": ["HSE06 single point with band energies, 2 runs (15 atoms, 100 k-points, bands at 6 k-points, spin-polarised): 64 to 72 s each on 16 vCPUs (AMD EPYC).", "PBEsol+U single point, 6 runs (15 atoms, 18 k-points, spin-polarised): 6 to 13 s each on 4 vCPUs (AMD EPYC), summing to 60 s.", "PBEsol+U search for the lowest filling of the orbitals (15 atoms, 18 k-points, spin-polarised, light settings): 6 s on 4 vCPUs (AMD EPYC).", "Together these used 41 vCPU-minutes."]}}